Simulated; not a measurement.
{"formula": "SrFeCmHfO6", "space_group": "F-43m", "property": "magnetic ground state among collinear orders", "method": {"name": "r²SCAN+U (U = 2.5 eV on Fe)", "program": "dft", "known_error": "On oxides and halides with a U in our tests, it told rightly whether a magnet has a net moment or is an antiferromagnet in 158 of 184, missed measured ordered moments by 0.3 μB on average, and gave an order to 10 of 11 that really have none."}, "notes": ["The moments are spins alone, and a site's is that within a sphere whose radius is about 0.4 of its atom's shortest bond.", "The values with spin–orbit coupling rest on a further run, with no atom moved and the spins started along c. All the others leave it out.", "Nearly all the compounds of Cm from which the hull is built are copies of like elements' compounds, so a missing competing phase is likelier than usual.", "In our tests on oxides, the gap in r²SCAN with a U missed measured ones by 0.5 eV on average, and was about as often too wide as too narrow.", "With spin–orbit coupling a gap in r²SCAN+U is usually too narrow, so it needn't be nearer the real one than the gap without."], "caution": "Some of these results are doubtful; see the notes after them.", "values": {"magnetic_order": "antiferromagnetic", "kind_of_order_is_decided_in_this_method": true, "net_moment_μB_per_formula_unit": 0.0, "site_moments_μB": {"Fe": [4.0, -4.0], "Cm": [6.77, -6.77], "O": [0.09, -0.09]}, "with_spin_orbit": {"sizes_of_spin_moments_μB": {"Fe": 3.99, "Cm": 6.6}}, "without_it_on_the_same_k_points": {"sizes_of_spin_moments_μB": {"Fe": 4.0, "Cm": 6.77}}, "list_of_orders": [{"order": "the ground state's order (spins opposed in 3/4 of the Cm–Fe pairs at 3.47 Å and half of the Cm–Cm pairs at 5.66 Å)", "energy_meV_per_magnetic_atom": -11.0}, {"order": "spins opposed in 1/4 of the Cm–Fe pairs at 3.47 Å and half of the Cm–Cm pairs at 5.66 Å", "energy_meV_per_magnetic_atom": -10.2}, {"order": "spins opposed in half of the Cm–Fe pairs at 3.47 Å and 2/3 of the Cm–Cm pairs at 5.66 Å", "energy_meV_per_magnetic_atom": -3.0}, {"order": "Cm opposed to Fe (spins opposed in all of the Cm–Fe pairs at 3.47 Å and none of the Cm–Cm pairs at 5.66 Å)", "energy_meV_per_magnetic_atom": -2.4}, {"order": "parallel spins", "energy_meV_per_magnetic_atom": 0}]}, "structure": {"cell": {"a": 8.01}, "sites": [["Sr", "4a", 0, 0, 0], ["Fe", "4c", 0.25, 0.25, 0.25], ["Cm", "4b", 0.5, 0.5, 0.5], ["Hf", "4d", 0.75, 0.75, 0.75], ["O", "24g", 0.0037, 0.25, 0.25]], "relaxed_in": "r²SCAN+U (U = 2.5 eV on Fe)", "starting_structure": "a guess, made by putting other elements into another crystal's structure, with its cell estimated from like compounds, by learned potentials and a fit to DFT's volumes"}, "ground_state": {"method": "r²SCAN+U", "program": "dft", "energy_above_hull_meV_per_atom": 177}, "notes_on_the_results": {"notes": ["By their coarse meshes of k-points, the list's energies can be several meV off.", "Spins are opposed in 3/4 of the Cm–Fe pairs at 3.47 Å. The spins form (111) layers 1.2 to 3.5 Å apart, two up and two down. The pairs that O bridges at over 140° are Cm–O–Cm at 5.66 Å (179°), half opposed.", "This is the lowest state found from six collinear starts. The list's distances and energies, per Fe or Cm atom, are from rougher runs with fewer k-points, on the structure relaxed from parallel spins. With the full k-points, and relaxed only where that promised a gain, this state lies 10.9 meV per Fe or Cm atom below parallel spins. Relaxing this order promised next to no gain, so its structure is the one to which the parallel start relaxed. The list leaves out further states, from −1.6 up."]}}